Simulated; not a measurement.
{"formula": "Tl5PuTe4", "space_group": "C2/m", "property": "effective masses", "method": {"name": "r²SCAN+rVV10 without spin–orbit coupling or phonons, as the bare bands' conductivity masses, averaged over each edge's carriers at 300 K", "program": "The DFT code and BoltzTraP2 26.3.1", "known_error": "We have no test on magnets or on f bands, whose masses depend strongly on the functional."}, "notes": ["A carrier's mass is the harmonic mean over directions.", "The distance to the next band is the least at one k-point, among the states within 0.1 eV of the edge.", "The moments are held in their order, which a real crystal may have lost at 300 K. Another order, even of nearly the same energy, can halve or double a heavy mass.", "In reality an actinide's 5f bands are much changed by spin–orbit coupling and by correlation, which are left out, so the figures for any edge that is made of them are only a rough guide.", "The remaining notes are on the crystal's structure and ground state.", "A partly filled 5f shell has several states in r²SCAN, and a calculation can end in one that is up to 0.1 eV per atom above the lowest, with another gap and another ranking of the magnetic orders.", "The ground state's band edges weren't searched for again with spin–orbit coupling, so its gap with that may be too wide. The ground state's two gaps alone don't show whether spin–orbit coupling has inverted the bands.", "With moments on an open 5f shell, the gap in r²SCAN+rVV10 was typically one to two thirds of HSE06's in our tests, both without spin–orbit coupling, which may narrow them.", "With spin–orbit coupling a gap in r²SCAN+rVV10 is usually too narrow, unless the bands are inverted, so it needn't be nearer the real one than the gap without.", "r²SCAN+rVV10 can choose the wrong magnetic order, or give one to a crystal that really has none."], "caution": "Some of these results are doubtful; see the notes after them.", "values": {"electron_mass_mₑ": 0.38, "electron_masses_by_direction_mₑ": {"at 22° from [10−1]": 0.26, "along b": 0.29, "at 18° from [101]": 1.9}, "electron_density_of_states_mass_mₑ": 0.84, "effective_density_of_conduction_states_at_300_K_per_cm3": 1.9e+19, "distance_to_the_next_conduction_band_of_its_spin_eV": 0.29, "hole_mass_mₑ": 2.8, "hole_masses_by_direction_mₑ": {"along c": 2.0, "along b": 3.4, "normal to the bc plane": 3.5}, "hole_density_of_states_mass_mₑ": 3.2, "effective_density_of_valence_states_at_300_K_per_cm3": 1.4e+20, "distance_to_the_next_valence_band_of_its_spin_eV": 0.0}, "structure": {"cell": {"a": 18.15, "b": 4.688, "c": 8.865, "beta": 112.91}, "sites": [["Tl", "2a", 0, 0, 0], ["Tl", "4i", 0.2687, 0, 0.3796], ["Tl", "4i", 0.3617, 0, 1.0018], ["Pu", "2c", 0, 0, 0.5], ["Te", "4i", 0.1677, 0, 0.786], ["Te", "4i", 0.4432, 0, 0.672]], "relaxed_in": "r²SCAN+rVV10", "starting_structure": "a calculated one from the Alexandria database"}, "ground_state": {"method": "r²SCAN+rVV10", "program": "dft", "energy_above_hull_meV_per_atom": 33, "magnetic_order": "antiferromagnetic"}, "notes_on_the_results": {"notes": ["Spin–orbit coupling, which is left out, takes much of r²SCAN+rVV10's gap, so the real masses may be far from these, and even several times lighter.", "The magnetic cell is twice as large as the crystal's primitive cell. That folds the bands, so the next band can be the same one, brought from another wavevector.", "The remaining notes are on the crystal's structure and ground state.", "The ground state's moments on plutonium are the spins alone, without the orbital moments that spin–orbit coupling brings. The real moments on plutonium, and their order, may be quite different, or they may vanish."]}, "run_times": {"this_property": ["r²SCAN+rVV10 single point with band energies, 7 runs (20 atoms, 64 k-points, spin-polarised): from 2.8 min (bands at 2 k-points) to 12 min (bands at 320 k-points) on 16 vCPUs, summing to 53 min.", "BoltzTraP2, band interpolation and Boltzmann transport (20 atoms, 18 bands, 805 irreducible k-points): 27 s on 4 vCPUs (AMD EPYC).", "Together these used 14 vCPU-hours."]}}